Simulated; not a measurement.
{"formula": "Sr2Cu2CoO2S2", "space_group": "I4/mmm", "property": "quasiparticle band gap", "method": {"name": "G₀W₀ from r²SCAN, without phonons or spin–orbit coupling, but for the values that name the coupling", "program": "VASP 6.6.1", "known_error": "In our tests on 16 magnetic insulators of 3d metals, G₀W₀ from r²SCAN missed the measured gap, mostly an optical one, by 0.35 eV on average and by 1.1 at worst, and was usually too narrow."}, "notes": ["Whether the gap is direct is judged in the zone of the magnetic cell, which is twice as large as the crystal's primitive cell and folds its bands.", "VASP gives the quasiparticle levels, in the ground state's magnetic order, and our own scripts extrapolate them in k-points and basis and interpolate them between k-points.", "The remaining notes are on the crystal's structure and ground state.", "r²SCAN can choose the wrong magnetic order, or give one to a crystal that really has none.", "r²SCAN puts the magnetic metals Cr, Fe and Co too low in energy beside many of their compounds, so this crystal's energy above the hull may be too high."], "caution": "The crystal's structure or ground state is in some doubt; see the notes after the results.", "structure": {"cell": {"a": 3.94, "c": 18.192}, "sites": [["Sr", "4e", 0, 0, 0.4076], ["Cu", "4d", 0, 0.5, 0.25], ["Co", "2a", 0, 0, 0], ["O", "4c", 0, 0.5, 0], ["S", "4e", 0, 0, 0.174]], "relaxed_in": "r²SCAN", "starting_structure": "a measured one from the Crystallography Open Database"}, "values": {"band_gap_eV": 1.85, "gap_type": "indirect", "least_direct_gap_eV": 2.06, "numerical_error_eV": 0.2, "band_gap_with_spin_orbit_eV": 1.85, "band_gap_in_r²SCAN_eV": 1.4, "quasiparticle_weight_at_valence_top": 0.72, "quasiparticle_weight_at_conduction_bottom": 0.68}, "ground_state": {"method": "r²SCAN", "program": "our DFT code", "energy_above_hull_meV_per_atom": 65, "band_gap_eV": 1.36, "magnetic_order": "antiferromagnetic"}, "notes_on_the_results": {"notes": ["By their charge within the atoms' spheres, at the nearest k-points that were calculated, the states at the top are 48% Co d and 38% O p, and those at the bottom 60% Co d. In these runs r²SCAN's own gap is 1.40 eV. The electrons' permittivity ε∞, in the RPA on r²SCAN's orbitals, is 6.2 on the finest mesh, and 6.7 on the one before. The quasiparticles' weights Z are 0.72 at the top and 0.68 at the bottom.", "Convergence: meshes of 4, 8 and 15 k-points, with the screening and the empty bands cut off at 100 eV, put the two edge states 2.20 eV apart. Extrapolating the mesh changes that by −0.01 eV, and extrapolating the basis by −0.34 eV. These steps are numerical, and only their sum is G₀W₀'s gap. The basis's effect was found by G₀W₀ from r²SCAN+U on a coarse mesh, in the chemical cell with parallel spins, with cutoffs of up to 380 eV, and carried to these states by a fit on their orbitals. The gap's numerical error is about ±0.20 eV, mostly from the basis.", "With spin–orbit coupling and the spins along c, the gap is 1.85 eV. The shifts are those of like states in self-consistent r²SCAN+U, at the edges' k-points and others near them in energy. That run has a U of 4 eV, starts from the collinear filling of the d orbitals, and tries no other.", "The remaining notes are on the crystal's structure and ground state.", "In its magnetic order, a distortion strains the crystal by up to 0.9%, which is averaged out in the structure that is given."]}, "run_times": {"this_property": ["Our DFT code, r²SCAN single point with band energies (18 atoms, 128 k-points, bands at 5 k-points, spin-polarised): 15 s on 16 vCPUs (AMD EPYC)."]}}